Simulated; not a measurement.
{"formula": "Sr2O(CN2)", "space_group": "R-3m", "property": "point defect", "of": {"defect": "O on N's site"}, "method": {"name": "DD-RSH-CAM supercell at one k-point, with the atoms held where r²SCAN left them after a search in PBEsol, and corrected for its size", "program": "VASP 6.6.1, with our DFT code for the band gap and the permittivities, and pydefect 0.10.1 for the correction"}, "notes": ["Charges from +1 to −3 were calculated, in a supercell of 48 atoms whose images lie 9.9 Å apart. There, at one mean-value k-point, away from Γ, VASP relaxed 19 defect structures with PBEsol, and then, with r²SCAN, the best at each charge that the defect held. A relaxation stops, often at its first step in the second functional, once it is predicted to gain under 4 meV more in the first or 8 meV in the second, and that gain is counted. One that runs out of steps may have up to 50 meV left. The size correction (after Kumagai and Oba) uses a static permittivity of 10.6 to 11.8 by axis.", "Only the nearest neighbours are listed, so longer bonds may be left out.", "In our tests on nine oxides of Zn, Cd or main-group metals, DD-RSH-CAM's gap was always wider than the measured one, by 0.7 eV on average. So this gap may be too wide, and levels may lie nearer one edge or both than is given.", "The remaining notes are on the crystal's structure and ground state.", "The gap in r²SCAN is typically 20 to 30% too narrow, by our tests."], "caution": "Some of these results are doubtful; see the notes after them.", "values": {"host_band_gap_eV": 6.39, "stable_charges": [1, -1, -2], "transition_levels": [{"charges": "+1/-1", "above_valence_band_eV": 4.15, "below_conduction_band_eV": 2.24}, {"charges": "-1/-2", "above_valence_band_eV": 6.09, "below_conduction_band_eV": 0.3}]}, "structure": {"cell": {"a": 3.806, "c": 24.217}, "sites": [["Sr", "6c", 0, 0, 0.2268], ["C", "3a", 0, 0, 0], ["O", "3b", 0, 0, 0.5], ["N", "6c", 0, 0, 0.0507]], "relaxed_in": "r²SCAN", "starting_structure": "a calculated one, made by putting other elements into a structure from the Materials Project or the Crystallography Open Database and relaxing it with the learned potential PET-OMat"}, "ground_state": {"method": "r²SCAN", "program": "our DFT code", "energy_above_hull_meV_per_atom": 27, "magnetic_order": "none"}, "notes_on_the_results": {"notes": ["VASP then ran DD-RSH-CAM on five of the defect's structures and on the perfect cell, with the atoms held. Those are the states that were stable in r²SCAN or might become so, and the hybrid hasn't tested any other charge. The valence-band top is the perfect cell's highest level, moved by r²SCAN's step from its k-point to the true top, and the gap of 6.4 eV is DD-RSH-CAM's by our DFT code. DD-RSH-CAM's share of exact exchange falls from 100% at short range to 31% at long range, which is the inverse of the crystal's electronic permittivity, and is half way between at 0.4 Å.", "As the Fermi level rises through the gap, the defect's charge goes from +1 to −1, then −2. (+1/−1) lies 4.15 eV above the valence-band top and 2.24 eV below the conduction-band bottom. It takes more than one electron at once (negative U), and there the charge 0 lies 0.40 eV higher. (−1/−2) lies 6.09 eV above the valence-band top and 0.30 eV below the conduction-band bottom.", "Counting from the valence-band top, the study from r²SCAN's energies, in HSE06's gap of 4.9 eV, has (+1/−1) at 3.00 eV; (−1/−2) at 4.76 eV. That puts (+1/−1) 1.91 eV and (−1/−2) 0.15 eV below HSE06's conduction-band bottom.", "At a charge of +1, it has 1 C at 1.22 Å, where N had 1 C at 1.23 Å. At a charge of −1, it has 4 Sr at 2.24 to 2.53 Å, where N had 1 C at 1.23 Å (of which 1 C is now 2.89 Å away), and lies 1.4 Å off the site, and one C atom has moved 0.8 Å off its site. At a charge of −2, with one unpaired electron and 65% of the atoms' spin on one C and one N, it has 4 Sr at 2.24 to 2.48 Å, where N had 1 C at 1.23 Å (of which 1 C is now 3.01 Å away), and lies 1.4 Å off the site, and one C atom has moved 0.8 Å off its site.", "At a charge of −1, DD-RSH-CAM leaves a force of 1.6 eV/Å, net of any in the perfect cell, on an atom, so that state might gain up to some tenths of an eV by relaxing."], "on_the_method": {"known_error": "This sort of defect wasn't checked systematically, but donors' levels deeper than 0.1 eV were 0.4 eV from measured ones on average, and anion vacancies' 0.2 eV."}}, "run_times": {"this_property": ["Our DFT code, r²SCAN DFPT permittivity and Born charges with their ground state (6 atoms, 100 k-points, further k-points of its own for the field's response): 15 s on 4 vCPUs (AMD EPYC).", "Our DFT code, RPA@r²SCAN dielectric matrix at one q-point with its ground state (6 atoms, 4 k-points, 909 empty bands, 150 eV screening cutoff): 6 s on 16 vCPUs (Intel Xeon).", "Our DFT code, DD-RSH-CAM single point (6 atoms, 50 k-points): 12 s on 16 vCPUs (Intel Xeon).", "Our DFT code, DD-RSH-CAM's screened stand-in single point with band energies (6 atoms, 50 k-points, bands at 2 k-points): 12 s on 16 vCPUs (AMD EPYC).", "Our DFT code, r²SCAN single point (6 atoms, 100 k-points): 4 s on 4 vCPUs (AMD EPYC).", "Our DFT code, HSE06 single point with band energies (6 atoms, 50 k-points, bands at 2 k-points): 16 s on 16 vCPUs (AMD EPYC).", "Our DFT code, r²SCAN single point with band energies (6 atoms, 256 k-points, bands at 4 k-points): 6 s on 4 vCPUs (AMD EPYC).", "Our DFT code, r²SCAN DFPT Γ-point phonons, permittivity and Born charges with their ground state (6 atoms, 100 k-points, further k-points of its own for the field's response): 22 s on 4 vCPUs (AMD EPYC).", "pydefect, finite-size charge corrections, 24 runs: 2 to 3 s each on 4 vCPUs, summing to 57 s.", "Its runs, timed or not, include those on the perfect crystal, and the semilocal search for the defect's structures."]}}